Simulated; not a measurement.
{"formula": "LaY3Ti4O12", "space_group": "Pm", "property": "magnetic ordering temperature, exchange couplings and magnons", "method": {"name": "r²SCAN+U (U = 1.4 eV on Ti) fit to collinear orders' energies, with a classical Monte Carlo", "program": "The DFT code and UppASD 6.0.2", "known_error": "On oxides and fluorides with a U it was mostly too low, and came within a quarter of the measured ordering temperature for 7 of 9 in our first test but only 1 of 11 in a second, where it gave 0.1 to 2 times the measured one, and it was far too high for a ferromagnetic iodide."}, "notes": ["The couplings are from the energies of collinear orders, with the relaxed crystal held. 26 runs were made, in cells of up to 40 atoms. The k-meshes have 24 to 36 points.", "The Curie–Weiss temperature is much rougher than an ordering temperature, and can have the wrong sign where couplings compete.", "A coupling's neighbours are the number of such pairs that an atom of its first site has, on average.", "With the same couplings, quantum spins S would have mean-field and Curie–Weiss temperatures (S + 1)/S times as large as these classical ones.", "With a U the couplings and magnons may still be too strong. Classical spins order too low, which can hide that in the temperature.", "An element's sites are numbered as they come in the structure.", "The remaining notes are on the crystal's structure and ground state.", "r²SCAN+U can choose the wrong magnetic order, or give one to a crystal that really has none.", "A U can give moments to a compound with one d electron that really has none, as it does the metal SrVO₃, and VO₂, whose ions really pair."], "caution": "Some of these results are doubtful; see the notes after them.", "values": {"curie_temperature_K": 42, "mean_field_temperature_K": 62, "curie_weiss_temperature_K": 62, "model_keeps_the_order": true, "magnon_bandwidth_meV": 61, "spin_wave_stiffness_meV_Å2": 71, "exchange_stiffness_pJ_per_m": 0.48, "mean_spins_with_what_they_induce_μB": {"Ti1": 1.0, "Ti2": 1.0}, "chief_couplings": [{"pair": "Ti1–Ti1", "distance_Å": 3.76, "neighbours": 1, "J_meV": 1.96}, {"pair": "Ti1–Ti1", "distance_Å": 3.92, "neighbours": 1, "J_meV": 1.05}, {"pair": "Ti2–Ti2", "distance_Å": 3.8, "neighbours": 1, "J_meV": 2.43}, {"pair": "Ti2–Ti2", "distance_Å": 3.88, "neighbours": 1, "J_meV": 0.8}, {"pair": "Ti1–Ti2", "distance_Å": 3.91, "neighbours": 1, "J_meV": 2.62}, {"pair": "Ti1–Ti2", "distance_Å": 3.95, "neighbours": 1, "J_meV": 4.37}, {"pair": "Ti1–Ti2", "distance_Å": 3.95, "neighbours": 1, "J_meV": 3.28}, {"pair": "Ti1–Ti2", "distance_Å": 3.95, "neighbours": 1, "J_meV": 1.85}, {"pair": "Ti1–Ti2", "distance_Å": 5.46, "neighbours": 1, "J_meV": 0.36}, {"pair": "Ti1–Ti2", "distance_Å": 5.46, "neighbours": 1, "J_meV": 0.33}]}, "structure": {"cell": {"a": 5.4, "b": 7.679, "c": 5.739, "beta": 90.07}, "sites": [["La", "1a", 0.0008, 0, 0.0023], ["Y", "1a", 0.4608, 0, 0.4928], ["Y", "1b", 0.5015, 0.5, 0.6359], ["Y", "1b", 0.9574, 0.5, 0.1442], ["Ti", "2c", 0.4797, 0.2554, 0.0654], ["Ti", "2c", 0.984, 0.2526, 0.5677], ["O", "1a", 0.5758, 0, 0.1068], ["O", "1a", 0.8625, 0, 0.5871], ["O", "1b", 0.103, 0.5, 0.5274], ["O", "1b", 0.3534, 0.5, 0.0197], ["O", "2c", 0.1822, 0.2031, 0.2673], ["O", "2c", 0.2984, 0.1979, 0.7487], ["O", "2c", 0.6796, 0.311, 0.3721], ["O", "2c", 0.7877, 0.3105, 0.8758]], "relaxed_in": "r²SCAN+U (U = 1.4 eV on Ti)", "starting_structure": "a calculated one from the Materials Project"}, "ground_state": {"method": "r²SCAN+U", "program": "dft", "energy_above_hull_meV_per_atom": 10, "magnetic_order": "ferromagnetic"}, "notes_on_the_results": {"notes": ["They are fitted to E = −Σ J e·e over pairs of unit vectors, so a positive J favours parallel spins. There are 16 couplings, out to 5.5 Å, which take in those of longer bonds. Of the couplings, 6 are too small to tell from none, and taken as none. The fit has no separate term for one bond within that reach, at 5.55 Å, so its coupling is either missing or taken in by others. The fit misses the energies by 0.27 meV per spin, where those energies span 15 meV per spin. So large a misfit could hide weak couplings that matter, so the results are rough.", "All of one atom's couplings add up to: Ti1 +15.8, Ti2 +16.0 meV.", "In the model this order is stable against every small turn, so no spiral, canting or other order lies lower.", "The magnons are from linear spin-wave theory without anisotropy. Their stiffness is the geometric mean of three principal values that run from 41 to 130 meV Å²."]}, "run_times": {"this_property": ["r²SCAN+U single point, 24 runs (spin-polarised): from 14 s (20 atoms, 36 k-points) to 45 s (40 atoms, 24 k-points) on 16 vCPUs (AMD EPYC), summing to 11 min.", "r²SCAN+U single point, 2 runs (20 atoms, 36 k-points, spin-polarised): 24 to 28 s each on 4 vCPUs (AMD EPYC).", "UppASD, classical Heisenberg Monte Carlo temperature scan with the model's ground state and spin waves (4 spins and 16 couplings per cell, supercells of some thousands of spins): 20 s on 16 vCPUs (AMD EPYC).", "Together these used 3.2 vCPU-hours."]}}